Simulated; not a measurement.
{"formula": "Cu3In2GaSe6", "space_group": "C2", "property": "point defect", "of": {"defect": "F on Se's site", "site": ["Se", "4c", 0.2306, 0.3798, 0.4897]}, "method": {"name": "r²SCAN supercell at one k-point, searched from several starting structures in PBEsol, corrected for its size, and set against HSE06's band edges", "program": "VASP 6.6.1, with our DFT code for the band edges and the permittivity, and pydefect 0.10.1 for the correction"}, "notes": ["F₂ is taken as no richer than at 1000 K and 1 bar, and all else is at 0 K.", "The remaining notes are on the crystal's structure and ground state.", "r²SCAN puts Cu's and Ag's filled d levels too high, so such a compound's gap is typically 0.6 to 1.1 eV too narrow, and can close."], "caution": "Some of these results are doubtful; see the notes after them.", "values": {"host_band_gap_eV": 0.95, "stable_charges": [1, -1], "further_charges_may_be_stable": true, "transition_levels": [{"charges": "+1/-1", "above_valence_band_eV": 0.88, "below_conduction_band_eV": 0.07}], "formation_energy_with_fermi_level_at_valence_band_top_eV": {"+1": 0.73, "-1": 2.48}, "formation_energy_with_fermi_level_in_mid_gap_eV": 1.2, "growth_for_these_energies": {"favours_the_defect": "most", "chemical_potentials_from_elements_at_0_K_eV": {"F": -3.69, "Se": -0.87}, "in_equilibrium_with": ["elemental Cu", "solid CuGaSe₂ from the Materials Project", "solid CuInSe₂ from the Materials Project", "solid GaF₃ from the Materials Project", "solid InSe from the Materials Project"]}}, "structure": {"cell": {"a": 8.107, "b": 11.491, "c": 12.828, "beta": 108.41}, "sites": [["Cu", "2a", 0, 0, 0], ["Cu", "2b", 0, 0.2508, 0.5], ["Cu", "4c", 0.1661, 0.502, 0.3288], ["Cu", "4c", 0.1717, 0.7517, 0.8412], ["In", "2a", 0, 0.501, 0], ["In", "2b", 0, 0.7516, 0.5], ["In", "4c", 0.1656, 1.0014, 0.3295], ["Ga", "4c", 0.1659, 0.2509, 0.8318], ["Se", "4c", 0.0745, 0.6287, 0.6802], ["Se", "4c", 0.0765, 0.8686, 0.1552], ["Se", "4c", 0.089, 0.3692, 0.1752], ["Se", "4c", 0.0968, 0.1321, 0.6652], ["Se", "4c", 0.2306, 0.3798, 0.4897], ["Se", "4c", 0.2326, 0.1303, -0.0034]], "relaxed_in": "r²SCAN", "starting_structure": "a calculated one from the Materials Project"}, "ground_state": {"method": "r²SCAN", "program": "our DFT code", "energy_above_hull_meV_per_atom": 4, "magnetic_order": "none"}, "notes_on_the_results": {"notes": ["Charges from +1 to −1 were calculated, in a supercell of 72 atoms whose images lie 11.5 Å apart. There, at one mean-value k-point, away from Γ, VASP relaxed 13 defect structures with PBEsol, and then, with r²SCAN, the best at each charge that the defect held. A relaxation stops, often at its first step in the second functional, once it is predicted to gain under 4 meV more in the first or 8 meV in the second, and that gain is counted. One that runs out of steps may have up to 50 meV left. The size correction (after Kumagai and Oba) uses a static permittivity of 11.7 to 12.3 by axis, from our DFT code's perturbation theory with r²SCAN. That functional gives this crystal a direct gap of only 0.20 eV, so the permittivity is a rough one, from a coarse k-mesh that avoids the points of high symmetry. Of three sites it is on the one that is lowest at a charge of +1, by 0.00 and 0.05 eV in PBEsol. Its other charges were started only there, and on another site its levels may differ. Of the six sites that Se has, only three were calculated.", "Aligned by the mean electrostatic potential, HSE06's valence-band top lies 0.58 eV below r²SCAN's, and its conduction-band bottom 0.17 eV above r²SCAN's, whose gap is 0.21 eV with the supercell's settings. Unless it is said below, a deep level stays put while those edges move, so its depth changes by that edge's shift.", "The level (+1/−1) is where those two charges cross, but the charge 0 may be stable between them, since not every starting structure settled in the search for a distortion that traps its electron. The charge of −1 may not be stable at all, since the state at a charge of 0 may lie lower.", "At a charge of +1, it has 2 In at 2.17 Å, where Se had 2 Cu at 2.42 Å and 2 In at 2.61 Å (of which 2 Cu are now 3.48 to 3.60 Å away), and lies 0.9 Å off the site. At a charge of −1, it has 2 Cu at 2.21 Å and 1 In at 2.23 Å, where Se had 2 Cu at 2.42 Å and 2 In at 2.61 Å (of which 1 In is now 3.06 Å away), and lies 0.9 Å off the site, and one In atom has moved 0.7 Å towards the defect's site.", "These energies put the crystal 4 meV per atom above its competing phases of other formulas, which is within the functional's error, so it is taken as level with them, which narrows the chemical potentials' range or fixes them.", "Not every starting structure settled in the search for a distortion that traps an electron at a charge of +1, so a lower state at a charge of 0 may have been missed.", "These further numbers aren't settled. By r²SCAN's own states, at +1, 0 and −1, (+1/0) lies 0.59 eV inside the conduction band. A carrier in a wide orbital is counted from its band edge there, and moves with it from r²SCAN to HSE06. The energy of so spread an electron depends on the cell. At its one k-point, the perfect crystal's lowest empty level lies 0.96 eV above the conduction-band bottom.", "The level (+1/−1) lies so near the conduction-band bottom that the charge −1 may not be stable. Only the nearest neighbours are listed, so longer bonds may be left out."], "on_the_method": {"known_error": "Twenty donors' levels were 0.15 eV from measured ones on average, but the seven deeper than 0.1 eV were 0.4 off and the worst 1.4; formation energies were 0.5 eV off for Schottky and Frenkel pairs, nearly all in halides, and a like calculation of neutral oxygen vacancies was 0.8 eV off."}}, "run_times": {"this_property": ["Our DFT code, r²SCAN single point (24 atoms, 18 k-points): 31 s on 4 vCPUs (AMD EPYC).", "Our DFT code, HSE06 single point, 2 runs (24 atoms, 30 k-points): 5.0 to 5.2 min each on 32 vCPUs (AMD EPYC).", "Our DFT code, HSE06 single point with band energies (24 atoms, 30 k-points, bands at 5 k-points): 8.4 min on 32 vCPUs (AMD EPYC).", "Our DFT code, r²SCAN single point with band energies (24 atoms, 45 k-points, bands at 4 k-points): 22 s on 16 vCPUs (AMD EPYC).", "Our DFT code, r²SCAN DFPT permittivity and Born charges with their ground state (24 atoms, 18 k-points): 20 min on 16 vCPUs (AMD EPYC).", "Our DFT code, r²SCAN DFPT Γ-point phonons with their ground state (24 atoms, 18 k-points): 3.8 min on 16 vCPUs (AMD EPYC).", "pydefect, finite-size charge corrections, 12 runs: 3 to 4 s each on 4 vCPUs (AMD EPYC), summing to 39 s.", "Its runs, timed or not, include those on the perfect crystal, and any on an element, but not those behind its hull of competing phases."]}}